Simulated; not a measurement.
{"formula": "Sr2MgH6", "space_group": "P-3m1", "property": "phonon spectrum", "method": {"name": "harmonic phonons by finite displacements in r²SCAN", "program": "Our DFT code for the forces and phonopy 4.13 for the interpolation, with our own scripts for the force constants and sums", "known_error": "In our tests of r²SCAN, 11 of 136 crystals with a measured structure had an imaginary mode, and in 7 crystals whose lowest mode was at 20i to 73i cm⁻¹, VASP's lay within 9 cm⁻¹ of it."}, "notes": ["The force constants are from frozen waves at 6 distinct wavevectors, on a superlattice that is at least 10 Å across.", "The LO–TO splitting is from Born charges and ε∞ found by perturbation theory in our DFT code with r²SCAN.", "The zone's boundary is listed only where a wave doubles the cell.", "The dispersion's lines are in the reciprocal axes of the conventional cell, and run from Γ up to the wave that doubles the primitive cell. A point with * is interpolated, which is least sure for the lowest branches, and can make a real mode imaginary. At ζ = 0 the longitudinal modes have their shift for that direction.", "A negative frequency is an imaginary one.", "The remaining notes are on the crystal's structure and ground state.", "The gap in r²SCAN is typically 20 to 30% too narrow, by our tests."], "caution": "Some of these results are doubtful; see the notes after them.", "values": {"has_imaginary_modes": true, "most_imaginary_frequency_cm-1": -215, "most_imaginary_at": "Γ", "highest_frequency_cm-1": 1332, "optical_frequencies_at_gamma_cm-1": [-215, 117, 117, 129, 176, 235, 235, 560, 560, 630, 630, 639, 671, 824, 824, 841, 841, 948, 1029, 1029, 1171, 1171, 1180, 1323], "frequencies_at_zone_boundary_cm-1": {"M": [80, 89, 98, 109, 111, 141, 176, 211, 266, 408, 551, 613, 644, 676, 717, 777, 790, 858, 890, 919, 948, 1033, 1062, 1165, 1165, 1256, 1308], "L": [82, 88, 96, 112, 147, 162, 206, 223, 279, 421, 439, 555, 584, 613, 690, 789, 829, 845, 898, 940, 955, 1072, 1081, 1167, 1180, 1235, 1298], "A": [99, 99, 101, 101, 137, 150, 200, 249, 249, 272, 528, 528, 542, 542, 576, 751, 751, 897, 912, 912, 1005, 1052, 1052, 1184, 1184, 1198, 1332]}, "dispersion_cm-1": {"(ζ, 0, 0)": {"ζ = 0": [-215, 0, 0, 0, 117, 117, 129, 176, 235, 279, 560, 630, 630, 639, 671, 799, 824, 841, 841, 929, 948, 1029, 1029, 1171, 1180, 1239, 1323], "ζ = 1/4*": [55, 60, 90, 111, 113, 124, 147, 177, 273, 277, 561, 619, 641, 654, 701, 793, 799, 852, 867, 926, 947, 1031, 1042, 1168, 1176, 1247, 1316], "ζ = 1/2": [80, 89, 98, 109, 111, 141, 176, 211, 266, 408, 551, 613, 644, 676, 717, 777, 790, 858, 890, 919, 948, 1033, 1062, 1165, 1165, 1256, 1308]}, "(ζ, ζ, 0)": {"ζ = 0": [-215, 0, 0, 0, 117, 117, 129, 176, 235, 279, 560, 630, 630, 639, 671, 799, 824, 841, 841, 929, 948, 1029, 1029, 1171, 1180, 1239, 1323], "ζ = 1/3*": [66, 98, 98, 111, 111, 148, 173, 245, 245, 453, 596, 596, 646, 693, 693, 782, 782, 843, 904, 904, 949, 1052, 1087, 1087, 1230, 1230, 1308], "ζ = 1/2": [80, 89, 98, 109, 111, 141, 176, 211, 266, 408, 551, 613, 644, 676, 717, 777, 790, 858, 890, 919, 948, 1033, 1062, 1165, 1165, 1256, 1308]}, "(0, 0, ζ)": {"ζ = 0": [-215, 0, 0, 0, 117, 117, 129, 183, 235, 235, 560, 560, 630, 630, 671, 824, 824, 841, 841, 948, 960, 1029, 1029, 1171, 1171, 1255, 1323], "ζ = 1/4": [51, 66, 66, 98, 112, 112, 139, 192, 238, 238, 495, 495, 633, 645, 645, 756, 756, 893, 893, 910, 992, 1041, 1041, 1178, 1178, 1225, 1330], "ζ = 1/2": [99, 99, 101, 101, 137, 150, 200, 249, 249, 272, 528, 528, 542, 542, 576, 751, 751, 897, 912, 912, 1005, 1052, 1052, 1184, 1184, 1198, 1332]}}, "density_of_states": {"bin_width_cm-1": 100, "percent_of_modes": [10, 16, 8, 1, 4, 7, 8, 8, 6, 10, 7, 6, 5, 3], "percent_imaginary": 0.2}, "mean_frequency_cm-1": null, "zero_point_energy_meV_per_atom": null, "vibrational_entropy_J_per_K_mol_atoms": null, "isochoric_heat_capacity_J_per_K_mol_atoms": null}, "structure": {"cell": {"a": 5.471, "c": 4.187}, "sites": [["Sr", "2d", "1/3", "2/3", 0.2636], ["Mg", "1a", 0, 0, 0], ["H", "6i", 0.1767, 0.8233, 0.7652]], "relaxed_in": "r²SCAN", "starting_structure": "a calculated one from the Materials Project"}, "ground_state": {"method": "r²SCAN", "program": "our DFT code", "energy_above_hull_meV_per_atom": 5, "magnetic_order": "none"}, "notes_on_the_results": {"notes": ["There are imaginary modes at 1 of the 6 wavevectors that were calculated. The lowest calculated mode is 215i cm⁻¹ at Γ. It has 100% of its kinetic energy on H, and moves the atoms mostly perpendicular to c. H moves furthest. So the crystal would distort at 0 K, unless zero-point motion prevents it. Heat can make such a structure stable, which harmonic phonons can't show.", "The optical frequencies at Γ are without the shift of the longitudinal modes, which takes none above the highest.", "The sums over the modes don't count as values, since they need every mode to be real. With every imaginary mode, which is 0.2% of all, taken as a real one of the same size, the sums over the zone give a mean frequency of 626 cm⁻¹, a zero-point energy of 116.4 meV per atom, and at 298 K an entropy of 14.5 and a heat capacity of 13.2 J/(K·mol of atoms). The lowest gap in the spectrum runs from 1005 to 1029 cm⁻¹."]}, "run_times": {"this_property": ["Our DFT code, r²SCAN single point, 9 runs (9 atoms, 288 k-points): 4 to 8 s each on 4 vCPUs (AMD EPYC), summing to 66 s.", "Our DFT code, r²SCAN single point, 34 runs: from 8 s (18 atoms, 144 k-points) to 25 s (36 atoms, 72 k-points) on 16 vCPUs (AMD EPYC), summing to 7.5 min.", "Our DFT code, r²SCAN DFPT permittivity and Born charges with their ground state (9 atoms, 150 k-points, further k-points of its own for the field's response): 8 s on 16 vCPUs (AMD EPYC).", "phonopy, phonon spectrum and thermal properties from given force constants (9 atoms): 4 s on 4 vCPUs (AMD EPYC).", "phonopy, phonon density of states from given force constants (9 atoms): 3 s on 4 vCPUs (AMD EPYC).", "phonopy, phonon dispersion from given force constants (9 atoms): 3 s on 4 vCPUs (AMD EPYC).", "Together these used 2.1 vCPU-hours."]}}